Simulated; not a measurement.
{"formula": "MgTiSiO5", "space_group": "P1", "property": "Bader charges", "method": {"name": "r²SCAN, with Bader's analysis of the density", "program": "our DFT code", "known_error": "In our tests on over 100 crystals, our DFT code's and VASP's mean charges of an element differed by 0.01 e in the median, and by about 0.3 e at most, in perchlorates, where our DFT code's match a calculation with all the electrons."}, "notes": ["Sites are numbered by element in the order of the structure's list, and are given only where an element's atoms differ by 0.05 e or more.", "A Bader charge is not an oxidation state: in a salt it's usually smaller, and in an alloy it also counts how the atoms share the space.", "Our own script averages the atoms' charges, and gives any maximum of the density on a bond between two like atoms of a non-metal or metalloid to those atoms.", "The remaining notes are on the crystal's structure and ground state.", "In a wide-gap oxide of Ti, V, Nb, Ta, Mo or W, the gap in r²SCAN is typically 0 to 15% below the measured edge of absorption, by our tests."], "values": {"mean_charges_e": {"Mg": 1.78, "Ti": 2.4, "Si": 3.31, "O": -1.5}, "charges_of_unlike_sites_e": {"O1": -1.51, "O2": -1.51, "O3": -1.59, "O4": -1.56, "O5": -1.25, "O6": -1.58, "O7": -1.58, "O8": -1.26, "O9": -1.56, "O10": -1.59}, "mean_basin_volumes_Å3": {"Mg": 5.3, "Ti": 6.7, "Si": 2.8, "O": 14.0}}, "structure": {"cell": {"a": 5.16, "b": 5.388, "c": 6.988, "alpha": 105.23, "beta": 101.95, "gamma": 107.97}, "sites": [["Mg", "1a", 0, 0, 0], ["Mg", "1a", 0.3182, 0.5841, 0.4117], ["Ti", "1a", 0.6572, 0.2934, 0.2123], ["Ti", "1a", 0.6632, 0.2889, 0.7128], ["Si", "1a", 0.3476, 0.615, 0.9472], ["Si", "1a", 0.972, 0.9682, 0.4614], ["O", "1a", 0.0605, 0.4969, 0.7493], ["O", "1a", 0.2602, 0.0851, 0.6576], ["O", "1a", 0.3502, 0.4279, 0.102], ["O", "1a", 0.3545, 0.9152, 0.0861], ["O", "1a", 0.5616, 0.3636, 0.4515], ["O", "1a", 0.6319, 0.6474, 0.8722], ["O", "1a", 0.6882, 0.9348, 0.5368], ["O", "1a", 0.7587, 0.219, 0.9557], ["O", "1a", 0.9648, 0.6685, 0.3206], ["O", "1a", 0.9688, 0.1569, 0.3077]], "relaxed_in": "r²SCAN", "starting_structure": "a calculated one from the Alexandria database"}, "ground_state": {"method": "r²SCAN", "program": "our DFT code", "energy_above_hull_meV_per_atom": 57, "magnetic_order": "none"}, "run_times": {"this_property": ["Our DFT code, r²SCAN single point with Bader charges (16 atoms, 245 k-points): 15 s on 16 vCPUs (AMD EPYC)."]}}